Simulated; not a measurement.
{"formula": "AgSeO3", "space_group": "C2/m", "property": "refractive index and optical absorption", "method": {"name": "r²SCAN+rVV10 by independent particles, moved to HSE06's gap, without excitons, local fields, phonons or spin–orbit coupling", "program": "dft", "known_error": "We have no test on magnets, and in our tests on 54 other crystals with direct gaps over 1.2 eV, it missed the refractive index measured below the gap by 3% on average."}, "notes": ["The onsets share the error of HSE06's gap. We have no test on such magnets, and in our tests on 44 magnetic insulators of 3d metals HSE06 missed the measured gap by 0.7 eV on average.", "The remaining notes are on the crystal's structure and ground state.", "Without a U, the gap in r²SCAN+rVV10 of a compound with moments on an open d shell can be several times too narrow.", "r²SCAN+rVV10 can choose the wrong magnetic order, or give one to a crystal that really has none."], "caution": "Some of these results are doubtful; see the notes after them.", "structure": {"cell": {"a": 6.385, "b": 7.591, "c": 7.249, "beta": 117.92}, "sites": [["Ag", "4e", 0.25, 0.25, 0], ["Se", "4i", 0.1647, 0, 0.3554], ["O", "4i", 0.1286, 0, 0.848], ["O", "8j", 0.2728, 0.1787, 0.2915]], "relaxed_in": "r²SCAN+rVV10", "starting_structure": "a calculated one, made by putting other elements into a structure from the Materials Project or the Crystallography Open Database and relaxing it with the learned potential PET-OMat"}, "values": {"refractive_index_at_long_wavelengths": 2.41, "electronic_permittivity": 5.84, "refractive_index_at_589_nm": 1.66, "refractive_index_at_589_nm_by_polarisation": {"at 4° from a": 1.04, "along b": 1.94, "nearly perpendicular to the ab plane": 2.02}, "birefringence_at_long_wavelengths": 0.262, "birefringence_at_589_nm": 0.978, "abbe_number": null, "onset_of_direct_absorption_at_1_per_μm_eV": 1.61, "onset_above_band_gap_eV": 0.0, "onset_of_direct_absorption_at_10_per_μm_eV": 1.66, "direct_absorption_at_589_nm_per_μm": 31, "efficiency_of_an_ideal_solar_cell_0.5_μm_thick_by_direct_absorption_percent": 27.2}, "ground_state": {"method": "r²SCAN+rVV10", "program": "dft", "energy_above_hull_meV_per_atom": 56, "magnetic_order": "antiferromagnetic"}, "notes_on_the_results": {"notes": ["Every transition is moved up by 1.07 eV, which makes the least direct gap 1.61 eV, as in HSE06. That is also its band gap.", "The transition across r²SCAN+rVV10's least direct gap is weak: its Kane energy 2|p|²/m is 0.03 eV, as a mean over polarisations. No transition at that point up to 3.0 eV higher has a mean Kane energy of 1 eV. But absorption is strong just above that gap, so the transition across the least direct gap doesn't describe the edge.", "The polarisations' onsets lie close together: their spread, from where one reaches 1 per μm to where all do, is 0.06 eV.", "Up to 9 eV, the mean ε₂, smoothed, has 5 peaks, of which the lowest in energy and the most prominent are 7.9 at 1.9 eV, 5.5 at 3.2 eV, 1.6 at 5.5 eV and 4.4 at 7.3 eV.", "Light of 589 nm lies above the direct gap, so the index there is the real part of a complex one, which we haven't tested and which can change fast with the wavelength. The mean index doesn't rise from 656 nm to 486, where it is 3.26 and 1.99, so it has no Abbe number.", "The mean indices, the absorption, its onsets and the efficiency are from n and k averaged over the three principal polarisations, whose permittivities are the eigenvalues of the complex tensor. The electronic permittivity is the mean of those eigenvalues in the static limit, and so needn't be the mean index squared. At 589 nm the three polarisations have indices of 1.04, 1.94 and 2.01, and coefficients 4πk/λ of 56, 31 and 5.0 per μm. Where the polarisations differ much, a real film or powder can be far from their mean, depending on its grains' size and orientation. For the first polarisation, ε₁ is negative, and a flat face would reflect 62% of the light, so the coefficient says how fast light dies away inside the crystal, and not how much of a beam is absorbed. Strong transitions at lower photon energies push at least one polarisation's ε₁ near or below zero there. Local fields and those transitions' lifetimes would move and weaken that resonance, so the values at this wavelength are only rough.", "Sunlight (AM1.5G) offers 25.2 mA/cm² above the band gap of 1.61 eV, of which a film 500 nm thick on a mirror, with no reflection at its front, absorbs 22.6. With only the radiative loss of a perfect absorber with that gap, a film's efficiency would be 27.2%. That is as uncertain as the absorption near the edge.", "The shift exceeds the gap that it corrects, so the strength of the absorption near the edge is uncertain. Where that absorption is strong, the index is uncertain too, even at long wavelengths. In a magnet one shift for all transitions is crude, and those within an ion's own shell, which colour many such crystals, are missing. Local fields would lower the index and the absorption most for light polarised perpendicular to its layers. In our tests on four layered semiconductors, that index less the one within the layers was 0.2 to 0.6 too high, so a large birefringence may be half the real one, and a small one many times too small or of the wrong sign.", "The remaining notes are on the crystal's structure and ground state.", "Another structure of this formula, one built by analogy in space group Pnma, lies 36 meV per atom below the crystal."]}, "run_times": {"this_property": ["HSE06 single point with band energies (20 atoms, 24 k-points, bands at 6 k-points, spin-polarised): 63 s on 16 vCPUs (AMD EPYC).", "r²SCAN+rVV10 single point with independent-particle optics, 2 runs (20 atoms, 120 k-points, spin-polarised): 33 s (1 k-point for the optics, 27 empty bands) and 17 min (65 empty bands) on 16 vCPUs (AMD EPYC).", "Together these used 4.8 vCPU-hours."]}}